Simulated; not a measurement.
{"formula": "CoTiO3", "space_group": "R-3", "property": "band gap", "method": {"name": "HSE06, without phonons or spin–orbit coupling", "program": "dft", "known_error": "In our tests on 44 magnetic insulators of 3d metals, HSE06 missed the measured gap, mostly an edge of absorption, by 0.7 eV on average, and was usually too wide."}, "notes": ["Whether the gap is direct is judged in the zone of the magnetic cell, which is twice as large as the crystal's primitive cell and folds its bands.", "Excitations within a partly filled d shell can absorb light far below this gap.", "The remaining notes are on the crystal's structure and ground state.", "r²SCAN+U can choose the wrong magnetic order, or give one to a crystal that really has none."], "structure": {"cell": {"a": 5.08, "c": 13.897}, "sites": [["Co", "6c", 0, 0, 0.1432], ["Ti", "6c", 0, 0, 0.3546], ["O", "18f", 0.0183, 0.3719, 0.9208]], "relaxed_in": "r²SCAN+U (U = 2.3 eV on Co and 1.4 eV on Ti)", "starting_structure": "a measured one from the Crystallography Open Database"}, "values": {"band_gap_eV": 3.67, "gap_type": "indirect, but nearly direct", "least_direct_gap_eV": 3.69, "sizes_of_the_largest_moments_within_atomic_spheres_μB": {"Co": 2.6}}, "measured": ["Measured: band gap 2.2 eV.", "Measured: band gap 2.25 eV.", "Measured: ordered moment 3.08 μB (for Co, at 1.5 K, by neutron diffraction, on a powder).", "Measured: ordered moment 3.08 μB (ilmenite, for Co, 1.5 K, neutron powder diffraction)."], "ground_state": {"method": "r²SCAN+U", "program": "dft", "energy_above_hull_meV_per_atom": 0, "band_gap_eV": 2.88, "magnetic_order": "antiferromagnetic"}, "run_times": {"this_property": ["HSE06 single point (20 atoms, 32 k-points, spin-polarised): 78 s on 16 vCPUs (Intel Xeon)."]}}